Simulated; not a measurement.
{"formula": "ScRh6P4", "space_group": "P-6", "property": "Bader charges", "method": {"name": "r²SCAN, with Bader's analysis of the density", "program": "our DFT code", "known_error": "In our tests on over 100 crystals, our DFT code's and VASP's mean charges of an element differed by 0.01 e in the median, and by about 0.3 e at most, in perchlorates, where our DFT code's match a calculation with all the electrons."}, "notes": ["Sites are numbered by element in the order of the structure's list, and are given only where an element's atoms differ by 0.05 e or more.", "A Bader charge is not an oxidation state: in a salt it's usually smaller, and in an alloy it also counts how the atoms share the space.", "Our own script averages the atoms' charges, and gives any maximum of the density on a bond between two like atoms of a non-metal or metalloid to those atoms.", "Electrons between the atoms, as in an electride, count as an atom's unless the density has a maximum there."], "caution": "The crystal's structure or ground state is in some doubt; see the notes after the results.", "structure": {"cell": {"a": 6.949, "c": 3.682}, "sites": [["Sc", "1a", 0, 0, 0], ["Rh", "3j", 0.4947, 0.0661, 0], ["Rh", "3k", 0.1737, 0.7842, 0.5], ["P", "1c", "1/3", "2/3", 0], ["P", "3k", 0.3649, 0.1703, 0.5]], "relaxed_in": "r²SCAN", "starting_structure": "a calculated one from the Materials Project"}, "values": {"mean_charges_e": {"Sc": 1.7, "Rh": -0.18, "P": -0.16}, "charges_of_unlike_sites_e": {"Rh1": -0.06, "Rh2": -0.29}, "mean_basin_volumes_Å3": {"Sc": 10.5, "Rh": 15.0, "P": 13.4}}, "ground_state": {"method": "r²SCAN", "program": "our DFT code", "energy_above_hull_meV_per_atom": 46, "magnetic_order": "none"}, "notes_on_the_results": {"notes": ["The remaining notes are on the crystal's structure and ground state.", "Learned potentials relaxed some other structures of this formula and put them higher, and DFT didn't calculate them, so one may still be lower."]}, "run_times": {"this_property": ["Our DFT code, r²SCAN single point with Bader charges (11 atoms, 686 k-points): 48 s on 4 vCPUs (Intel Xeon)."]}}